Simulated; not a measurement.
{"formula": "LaBiO3", "space_group": "R-3", "property": "phonon spectrum", "method": {"name": "harmonic phonons by finite displacements in r²SCAN", "program": "The DFT code for the forces and phonopy 4.13 for the interpolation, with our own scripts for the force constants and sums", "known_error": "In our tests of r²SCAN on insulators without moments, the highest optical frequency at Γ, without any longitudinal shift, was typically 1.3% from the measured one (91 crystals) and the entropy at 298 K 1.2% (62), with nine in ten within about 6 and 4%, but one soft polar mode was 30% too low."}, "notes": ["The force constants are from frozen waves at 4 distinct wavevectors, on a superlattice that is at least 12 Å across. One further wave was calculated apart, and the interpolation doesn't use it.", "The LO–TO splitting is from Born charges and ε∞ found by perturbation theory with r²SCAN.", "The optical frequencies at Γ are without the shift of the longitudinal modes.", "The sums over the modes are given whether or not the crystal survives to each temperature, and leave out anharmonicity and thermal expansion.", "An instability between the calculated wavevectors could be missed, as could a weak one to a uniform strain.", "The Debye temperature is that of a Debye spectrum with the same mean frequency, and can lie far from the usual one, which rests on the sound waves.", "Wavevectors q are in the reciprocal axes of the conventional cell.", "The vibrations are calculated without spin–orbit coupling, which can shift them with such heavy atoms.", "The remaining notes are on the crystal's structure and ground state.", "With spin–orbit coupling a gap in r²SCAN is usually too narrow, so it needn't be nearer the real one than the gap without."], "caution": "Some of these results are doubtful; see the notes after them.", "structure": {"cell": {"a": 6.328, "c": 14.963}, "sites": [["La", "6c", 0, 0, 0.1304], ["Bi", "6c", 0, 0, 0.3525], ["O", "18f", 0.0354, 0.2782, 0.7429]], "relaxed_in": "r²SCAN", "starting_structure": "a calculated one from the Alexandria database"}, "values": {"has_imaginary_modes": false, "highest_frequency_cm-1": 604, "optical_frequencies_at_gamma_cm-1": [92, 92, 105, 105, 107, 150, 162, 162, 173, 197, 200, 200, 209, 234, 234, 292, 292, 297, 297, 317, 377, 401, 401, 420, 420, 544, 566], "highest_longitudinal_frequency_at_gamma_cm-1": 604, "frequencies_at_zone_boundary_cm-1": {"q = (0, 0, 3/2)": [20, 51, 51, 59, 72, 72, 106, 106, 146, 171, 171, 184, 198, 198, 203, 210, 210, 241, 298, 298, 305, 305, 391, 411, 411, 413, 413, 458, 563, 590], "q = (0, 1/2, 1)": [42, 56, 57, 69, 74, 84, 85, 98, 118, 149, 154, 175, 177, 180, 204, 204, 227, 254, 258, 268, 327, 332, 359, 365, 405, 419, 511, 515, 532, 549], "q = (1/2, 0, 1/2)": [44, 51, 53, 65, 79, 86, 98, 127, 134, 148, 158, 158, 180, 186, 193, 211, 232, 264, 264, 280, 321, 324, 348, 376, 408, 415, 488, 522, 546, 575]}, "dispersion_cm-1": {"(ζ, 0, 0)": {"ζ = 0": [0, 0, 0, 92, 92, 105, 107, 116, 150, 162, 162, 173, 197, 200, 209, 234, 234, 274, 292, 297, 297, 317, 331, 377, 401, 420, 420, 544, 566, 566], "ζ = 3/4*": [37, 44, 59, 65, 79, 84, 85, 113, 152, 157, 163, 173, 190, 198, 203, 206, 210, 251, 283, 301, 309, 325, 338, 388, 405, 426, 462, 489, 552, 580], "ζ = 3/2": [42, 56, 57, 69, 74, 84, 85, 98, 118, 149, 154, 175, 177, 180, 204, 204, 227, 254, 258, 268, 327, 332, 359, 365, 405, 419, 511, 515, 532, 549]}, "(ζ, ζ, 0)": {"ζ = 0": [0, 0, 0, 92, 92, 105, 107, 116, 150, 162, 162, 173, 197, 200, 209, 234, 234, 274, 292, 297, 297, 317, 331, 377, 401, 420, 420, 544, 566, 566], "ζ = 1/3*": [41, 51, 60, 68, 76, 90, 93, 109, 115, 150, 152, 173, 179, 196, 202, 217, 227, 255, 260, 277, 300, 342, 357, 367, 395, 409, 513, 528, 537, 554], "ζ = 1/2": [42, 56, 57, 69, 74, 84, 85, 98, 118, 149, 154, 175, 177, 180, 204, 204, 227, 254, 258, 268, 327, 332, 359, 365, 405, 419, 511, 515, 532, 549]}, "(0, 0, ζ)": {"ζ = 0": [0, 0, 0, 92, 92, 105, 105, 107, 150, 162, 162, 177, 197, 200, 200, 234, 234, 279, 292, 292, 297, 297, 377, 401, 401, 420, 420, 449, 544, 604], "ζ = 3/4*": [33, 33, 42, 83, 83, 83, 105, 105, 145, 167, 167, 177, 193, 193, 200, 227, 227, 263, 292, 292, 305, 305, 383, 398, 398, 425, 425, 454, 553, 598], "ζ = 3/2": [20, 51, 51, 59, 72, 72, 106, 106, 146, 171, 171, 184, 198, 198, 203, 210, 210, 241, 298, 298, 305, 305, 391, 411, 411, 413, 413, 458, 563, 590]}}, "density_of_states": {"bin_width_cm-1": 40, "percent_of_modes": [3, 12, 11, 8, 13, 8, 7, 7, 6, 4, 6, 2, 3, 6, 2, 0]}, "mean_frequency_cm-1": 244, "mean_frequency_by_element_cm-1": {"La": 133, "Bi": 105, "O": 326}, "debye_temperature_of_the_mean_frequency_K": 467, "widest_gap_cm-1": 0, "zero_point_energy_meV_per_atom": 45.3, "vibrational_free_energy_meV_per_atom": {"50 K": 45, "100 K": 41, "200 K": 25, "298 K": -1, "600 K": -119, "1000 K": -334}, "vibrational_entropy_J_per_K_mol_atoms": {"50 K": 4.0, "100 K": 10.1, "200 K": 20.9, "298 K": 29.0, "600 K": 45.1, "1000 K": 57.6}, "isochoric_heat_capacity_J_per_K_mol_atoms": {"50 K": 6.0, "100 K": 12.1, "200 K": 18.9, "298 K": 21.6, "600 K": 24.0, "1000 K": 24.6}, "isochoric_specific_heat_at_298_K_J_per_g_K": 0.273, "mean_on_site_force_constant_N_per_m": {"La": 187, "Bi": 211, "O": 118}, "rms_displacement_along_one_axis_at_298_K_Å": null, "rms_displacement_along_one_axis_at_0_K_Å": null, "rms_displacement_by_axis_at_298_K_Å": null}, "ground_state": {"method": "r²SCAN", "program": "dft", "energy_above_hull_meV_per_atom": 84, "magnetic_order": "none"}, "notes_on_the_results": {"notes": ["No mode is imaginary at the wavevectors that were calculated. Between them the interpolation dips to 21i cm⁻¹ in a few modes, which is probably its own error. Calculated directly at q = (1/6, 1/6, 3/2), where it gave 21i, the lowest mode is 20 cm⁻¹. At its other dips, calculated directly, the lowest mode is 18 cm⁻¹ at q = (1/8, 1/8, 0).", "The zone's boundary is listed only where a wave doubles the cell. The softest mode there has 45% of its kinetic energy on Bi, 36% on La and 19% on O, and moves the atoms mostly along c. O moves furthest.", "The spectrum has no gap wider than 6 cm⁻¹.", "The displacements are unsettled and may be far off, and the sums at 50 to 200 K are less sure than the rest, since they rest on the longest waves, which the interpolation makes too soft.", "The dispersion's lines are in the reciprocal axes of the conventional cell, and run from Γ up to the wave that doubles the primitive cell. A point with * is interpolated, which is least sure for the lowest branches, and can make a real mode imaginary. At ζ = 0 the longitudinal modes have their shift for that direction. Here the interpolation may well make the lowest modes too soft.", "The remaining notes are on the crystal's structure and ground state.", "Another structure of this formula, one built by analogy with a form of LaAsO₃, in space group P2_1/m, lies 5 meV per atom below the crystal.", "Without spin–orbit coupling, a wide gap in r²SCAN of an oxide of Bi is typically within about 10% of the measured edge of absorption."]}, "run_times": {"this_property": ["r²SCAN single point, 13 runs (10 atoms): from 12 s to 29 s (both of those: 128 k-points) on 4 vCPUs (AMD EPYC), summing to 5.5 min.", "r²SCAN single point, 67 runs: from 10 s (20 atoms, 64 k-points) to 2.4 min (80 atoms, 15 k-points) on 16 vCPUs (AMD EPYC), summing to 69 min.", "r²SCAN DFPT permittivity and Born charges with their ground state (10 atoms, 4×4×4 k-mesh, further k-points of its own for the field's response): 15 s on 16 vCPUs (AMD EPYC).", "phonopy, phonon spectrum and thermal properties from given force constants (10 atoms): 2 s on 4 vCPUs (Intel Xeon).", "phonopy, phonon density of states from given force constants (10 atoms): 2 s on 4 vCPUs (Intel Xeon).", "phonopy, phonon dispersion from given force constants (10 atoms): 2 s on 4 vCPUs (Intel Xeon).", "Together these used 19 vCPU-hours."]}}